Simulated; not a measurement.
{"formula": "Sr2Mn2OSe2F2", "space_group": "I4/mmm", "property": "relaxed structure and formation energy", "method": {"name": "r²SCAN", "program": "dft", "known_error": "On oxides and halides in our tests, it missed measured formation enthalpies by 0.07 eV per atom and volumes by 1% on average."}, "notes": ["A learned potential took the relaxation's first steps, and DFT finished it. No distortion of lower symmetry was looked for, except any that an order of spins or orbitals brings, so the crystal may be unstable against one.", "The hull is built from a list of measured and predicted phases of these elements, in the same method. Most of those were relaxed by a learned potential and then loosely by DFT, which in a few left the potential's cell as it was.", "In our tests the cohesive energies of 22 transition metals missed by 0.4 eV per atom on average, and a compound carries its elements' errors in proportion.", "Our list of phases has no other structure of this formula, so none was compared.", "Its gap is called direct or indirect in the zone of the magnetic cell, which is twice as large as the crystal's primitive cell and folds its bands.", "r²SCAN can choose the wrong magnetic order, or give one to a crystal that really has none."], "caution": "Some of these results are doubtful; see the notes after them.", "values": {"formation_energy_eV_per_atom": -2.583, "energy_above_hull_meV_per_atom": 0, "cohesive_energy_eV_per_atom": 4.77, "band_gap_eV": 1.45, "gap_is_direct": false, "least_direct_gap_eV": 1.65, "density_g_per_cm3": 5.1, "volume_Å3_per_atom": 17.97, "magnetic_order": "antiferromagnetic", "kind_of_order_is_decided_in_this_method": true, "net_moment_μB_per_formula_unit": 0.0, "dimensions_of_bonding": 3, "is_polar": false, "nearest_neighbours_Å": {"Mn–O": 2.06, "Sr–F": 2.49, "Mn–Se": 2.8}, "neighbours": {"Sr": "4 F at 2.49 Å, 4 Se at 3.26 Å and 1 O at 3.36 Å", "Mn": "2 O at 2.06 Å (180° apart), 4 Se at 2.80 Å and 4 Mn at 2.92 Å [MnO₂Se₄ octahedron, angles 85 to 95°]", "O": "4 Mn at 2.06 Å and 2 Sr at 3.36 Å", "Se": "4 Mn at 2.80 Å and 4 Sr at 3.26 Å", "F": "4 Sr at 2.49 Å"}, "shortest_distances_of_other_pairs_Å": {"Sr–Mn": 3.94}, "lowest_mixture_of_other_formulas": [{"formula": "SrF2", "space_group": "Fm-3m", "share_of_atoms": 0.333, "formation_energy_eV_per_atom": -4.24, "structure_is_from": "the Materials Project"}, {"formula": "MnSe", "space_group": "F-43m", "share_of_atoms": 0.222, "formation_energy_eV_per_atom": -0.94, "structure_is_from": "the Materials Project"}, {"formula": "SrSe", "space_group": "Fm-3m", "share_of_atoms": 0.222, "formation_energy_eV_per_atom": -2.376, "structure_is_from": "the Materials Project"}, {"formula": "MnO", "space_group": "I-4m2", "share_of_atoms": 0.222, "formation_energy_eV_per_atom": -1.911, "structure_is_from": "our own calculations"}], "energy_above_that_mixture_meV_per_atom": -8}, "structure": {"cell": {"a": 4.128, "c": 18.979}, "sites": [["Sr", "4e", 0, 0, 0.1768], ["Mn", "4c", 0, 0.5, 0], ["O", "2a", 0, 0, 0], ["Se", "4e", 0, 0, 0.4002], ["F", "4d", 0, 0.5, 0.25]], "relaxed_in": "r²SCAN", "before_relaxation": {"source": "a calculated one from the Materials Cloud three-dimensional crystals database, as copied in the data set Massive Atomic Diversity", "space_group": "I4/mmm", "cell": {"a": 4.077, "c": 18.632}, "sites": [["Sr", "4e", 0, 0, 0.1755], ["Mn", "4c", 0, 0.5, 0], ["O", "2a", 0, 0, 0], ["Se", "4e", 0, 0, 0.402], ["F", "4d", 0, 0.5, 0.25]]}}, "notes_on_the_results": {"notes": ["The formation energy is relative to fcc Sr (ferromagnetic in r²SCAN, unlike the real metal; the moments lower it by about 8 meV per atom), antiferromagnetic δ-Mn (lower in r²SCAN than its usual form), O₂ molecules, trigonal Se and F₂ molecules.", "The MnSe in the mixture lies 40 meV per atom below its usual form, which is in space group Fm-3m (COD 1541251).", "The MnO in the mixture lies 37 meV per atom below its usual form, which is in space group Fm-3m (COD 9006658).", "The relaxed crystal is itself among the listed phases, one from our own calculations.", "Without a U, the gap in r²SCAN of a compound with moments on an open d shell can be several times too narrow."]}, "run_times": {"relaxation_and_ground_state": ["r²SCAN single point, 11 runs (spin-polarised): from 11 s (9 atoms, 100 k-points, light settings) to 66 s (9 atoms, 392 k-points) on 4 vCPUs, summing to 4.4 min.", "r²SCAN single point, 4 runs (spin-polarised): from 17 s (18 atoms, 128 k-points) to 37 s (18 atoms, 100 k-points, light settings) on 16 vCPUs (AMD EPYC), summing to 1.9 min.", "r²SCAN relaxation (9 atoms, 100 k-points, spin-polarised, 6 steps): 98 s on 4 vCPUs (Intel Xeon).", "r²SCAN relaxation (18 atoms, 32 k-points, spin-polarised, 7 steps): 39 s on 16 vCPUs (AMD EPYC).", "r²SCAN single point with band energies, 3 runs (18 atoms, 128 k-points, spin-polarised): from 17 s (bands at 17 k-points) to 26 s (bands at 43 k-points) on 16 vCPUs (AMD EPYC), summing to 66 s.", "Together these used 83 vCPU-minutes."]}}